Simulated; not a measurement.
{"formula": "C15H18ClNO", "space_group": "P2_1", "property": "relaxed structure and formation energy", "method": {"name": "r²SCAN+rVV10", "program": "dft", "known_error": "On molecular and organic crystals with hydrogen in our tests, none with a Hubbard U, it put 14 formation energies 0.1 eV per atom below their measured enthalpies, and made volumes 5% too small, on average. Its competing phases and elements may have used any of our builds. Put on one zero, their energies agreed within 0.13 meV per atom in nine of ten, but about one magnetic run in fifty ended in another state."}, "notes": ["The hull is built from a list of measured and predicted phases of these elements, in the same method. Most of those were relaxed by a learned potential and then loosely by DFT, which in a few left the potential's cell as it was.", "The formation energy leaves out zero-point energy, which matters with so much hydrogen.", "The cohesive energy is relative to free atoms, and not to free molecules.", "An organic compound can lie far above the hull and still keep, since its bonds change only over high barriers.", "The groups are judged by their atoms' distances, and leave out bonds to metals.", "A label such as C1 counts that element's sites, in the structure's order.", "The formation energy is relative to graphite, H₂ molecules, O₂ molecules, N₂ molecules and Cl₂ molecules.", "Our list of phases has no other structure of this formula, so none was compared.", "In a crystal of molecules, the gap in r²SCAN+rVV10 was typically 35 to 45% narrower than by G₀W₀ in our tests."], "structure": {"cell": {"a": 8.491, "b": 8.92, "c": 9.264, "beta": 113.71}, "sites": [["C", "2a", 0.005, -0.0098, 0.3771], ["C", "2a", 0.0214, 0.1445, 0.4016], ["C", "2a", 0.1027, 0.7406, 0.6993], ["C", "2a", 0.1361, 0.4322, 0.7485], ["C", "2a", 0.1747, 0.6315, 0.3167], ["C", "2a", 0.1802, 0.7212, 0.1823], ["C", "2a", 0.2065, 0.0677, 0.1417], ["C", "2a", 0.2458, 0.6833, 0.8242], ["C", "2a", 0.2609, 0.529, 0.8482], ["C", "2a", 0.2601, 0, 0.018], ["C", "2a", 0.327, 0.7671, 0.1759], ["C", "2a", 0.3459, 0.6357, 0.4599], ["C", "2a", 0.3802, 0.7875, 0.9328], ["C", "2a", 0.493, 0.6052, 0.4095], ["C", "2a", 0.502, 0.7272, 0.2973], ["H", "2a", 0.1038, 0.9156, 0.4543], ["H", "2a", 0.0588, 0.7523, 0.0876], ["H", "2a", 0.0894, 0.861, 0.683], ["H", "2a", 0.0702, 0.6716, 0.3469], ["H", "2a", 0.0679, 0.0564, 0.1059], ["H", "2a", 0.1314, 0.1903, 0.4993], ["H", "2a", 0.1495, 0.3126, 0.7717], ["H", "2a", 0.1398, 0.5153, 0.278], ["H", "2a", 0.2713, 0.0164, 0.2568], ["H", "2a", 0.3445, 0.5554, 0.5486], ["H", "2a", 0.3707, 0.4844, 0.9467], ["H", "2a", 0.3643, 0.7467, 0.5155], ["H", "2a", 0.4059, 0.8775, 0.8658], ["H", "2a", 0.3839, 0.0995, 0.4887], ["H", "2a", 0.4143, 0.1917, 0.7606], ["H", "2a", 0.4382, 0.329, 0.6363], ["H", "2a", 0.4997, 0.7273, 0.9976], ["H", "2a", 0.4727, 0.496, 0.3502], ["O", "2a", 0.247, 0.0708, 0.8998], ["N", "2a", 0.3244, 0.8586, 0.0478], ["Cl", "2a", 0.2542, 0.2638, 0.1634]], "relaxed_in": "r²SCAN+rVV10", "before_relaxation": {"source": "a measured one from the Crystallography Open Database", "space_group": "P2_1", "cell": {"a": 8.852, "b": 9.106, "c": 9.389, "beta": 113.26}, "sites": [["C", "2a", 0.0006, 0, 0.3735], ["C", "2a", 0.0193, 0.1516, 0.3946], ["C", "2a", 0.1011, 0.7429, 0.7021], ["C", "2a", 0.1327, 0.4438, 0.744], ["C", "2a", 0.1824, 0.6306, 0.3024], ["C", "2a", 0.186, 0.7205, 0.1714], ["C", "2a", 0.2258, 0.066, 0.1432], ["C", "2a", 0.2385, 0.6874, 0.8192], ["C", "2a", 0.2523, 0.5364, 0.8392], ["C", "2a", 0.2709, 0.0006, 0.0168], ["C", "2a", 0.3245, 0.7714, 0.1674], ["C", "2a", 0.3403, 0.6323, 0.439], ["C", "2a", 0.37, 0.7871, 0.9252], ["C", "2a", 0.4846, 0.615, 0.3962], ["C", "2a", 0.4909, 0.7363, 0.2891], ["H", "2a", 0.0799, 0.9372, 0.4402], ["H", "2a", 0.0872, 0.7419, 0.0892], ["H", "2a", 0.0894, 0.844, 0.688], ["H", "2a", 0.0964, 0.6674, 0.3324], ["H", "2a", 0.1117, 0.0441, 0.122], ["H", "2a", 0.1121, 0.1903, 0.4731], ["H", "2a", 0.143, 0.3428, 0.7599], ["H", "2a", 0.1552, 0.53, 0.2677], ["H", "2a", 0.2934, 0.0222, 0.2421], ["H", "2a", 0.3407, 0.5534, 0.5085], ["H", "2a", 0.3443, 0.4973, 0.9184], ["H", "2a", 0.3503, 0.7243, 0.494], ["H", "2a", 0.3952, 0.8612, 0.8637], ["H", "2a", 0.4151, 0.1162, 0.5105], ["H", "2a", 0.4366, 0.2071, 0.7609], ["H", "2a", 0.4634, 0.3239, 0.6503], ["H", "2a", 0.469, 0.7303, 0.9788], ["H", "2a", 0.4779, 0.5209, 0.3456], ["O", "2a", 0.2614, 0.0702, 0.9044], ["N", "2a", 0.3214, 0.8596, 0.0397], ["Cl", "2a", 0.2549, 0.2573, 0.1533]]}}, "values": {"formation_energy_eV_per_atom": -0.129, "energy_above_hull_meV_per_atom": 185, "cohesive_energy_eV_per_atom": 4.76, "band_gap_eV": 4.33, "gap_is_direct": true, "least_direct_gap_eV": 4.33, "density_g_per_cm3": 1.36, "volume_Å3_per_atom": 8.92, "magnetic_order": "none", "covalent_groups_of_non_metals_per_formula_unit": {"C15H18ClNO": 1}, "dimensions_of_bonding": 0, "is_polar": true, "nearest_neighbours_Å": {"C–H": 1.08, "C–O": 1.23, "C–C": 1.34, "C–N": 1.36, "C–Cl": 1.79}, "neighbours": {"C1, C2, C3, C4, C6 and C9": "1 H at 1.08 to 1.09 Å and 2 C at 1.34 to 1.50 Å (C–C–C 120 to 123°)", "C5, C12, C14 and C15": "2 H at 1.09 to 1.10 Å (105 to 107° apart) and 2 C at 1.50 to 1.53 Å (C–C–C 110 to 112°)", "C7": "2 H at 1.08 and 1.09 Å (109° apart), 1 C at 1.52 Å and 1 Cl at 1.79 Å (C–C–Cl 111°)", "C8": "3 C (2 at 1.39 and 1 at 1.50 Å)", "C10": "1 O at 1.23 Å, 1 N at 1.36 Å and 1 C at 1.52 Å", "C11": "2 C at 1.34 and 1.50 Å and 1 N at 1.43 Å", "C13": "2 H at 1.09 Å (109° apart), 1 N at 1.47 Å and 1 C at 1.50 Å (N–C–C 112°)", "H1, H2, H3, H4, H5, H6, H7, H8, H9, H10, H11, H12, H13, H14, H15, H16, H17 and H18": "1 C at 1.08 to 1.10 Å", "O": "1 C at 1.23 Å", "N": "3 C (1 at 1.36, 1 at 1.43 and 1 at 1.47 Å)", "Cl": "1 C at 1.79 Å"}, "lowest_mixture_of_other_formulas": [{"formula": "CH4", "space_group": "I-43m", "share_of_atoms": 0.417, "formation_energy_eV_per_atom": -0.258, "structure_is_from": "the Materials Project"}, {"formula": "C", "share_of_atoms": 0.333}, {"formula": "NH4Cl", "space_group": "P-43m", "share_of_atoms": 0.167, "formation_energy_eV_per_atom": -0.706, "structure_is_from": "the Materials Project"}, {"formula": "H2O", "space_group": "R-3", "share_of_atoms": 0.083, "formation_energy_eV_per_atom": -1.067, "structure_is_from": "the Materials Project"}], "energy_above_that_mixture_meV_per_atom": 185}, "measured": ["Measured at 295 K: a = 8.852 Å, b = 9.106 Å, c = 9.389 Å and β = 113.26° (Curran et al., Journal of the American Chemical Society, 2008; COD 4121938). The relaxed volume is 7.6% smaller. In the measured cell, the relaxed fractional coordinates put every atom but H within 0.20 Å of its measured place, and every H within 0.39 Å. A measured place of H is often rough, above all where it was found with X-rays, which hardly see H and put it too near the atom that it is bonded to. One C atom's nearest O in the measured crystal lies at 1.21 Å, and in the relaxed one those two lie 1.23 Å apart. Either the calculation or the measurement may be at fault, since published coordinates are often much less sure than the cell."], "notes_on_the_results": {"notes": ["DFT reaches this structure both by itself and after a learned potential has taken the relaxation's first steps. No distortion of lower symmetry was looked for, except any that an order of spins or orbitals brings, so the crystal may be unstable against one.", "Its volume ends 8% smaller than in the measured structure from which it began. The calculation leaves out thermal and zero-point expansion.", "The strongest bonds, judged by their lengths, form separate C₁₅H₁₈ONCl groups, and the shortest contact between those is H–H at 2.10 Å. Between atoms other than H it is C–C at 3.34 Å.", "No moments survive from a start with parallel spins.", "The band gap is direct, at Γ."]}, "run_times": {"relaxation_and_ground_state": ["The learned potential PET-MAD, first guess at the structure, which DFT may not use (72 atoms): 58 s on 4 vCPUs (AMD EPYC).", "r²SCAN+rVV10 single point, 2 runs (72 atoms, 16 k-points, spin-polarised): 20 to 39 s each on 16 vCPUs (Intel Xeon).", "r²SCAN+rVV10 relaxation, 3 runs (72 atoms): from 40 s (12 k-points, 13 steps) to 76 s (16 k-points, 13 steps) on 16 vCPUs (Intel Xeon), summing to 2.8 min.", "r²SCAN+rVV10 single point with band energies, 2 runs (72 atoms, 16 k-points): 18 s (bands at 6 k-points) and 75 s (bands at 68 k-points) on 16 vCPUs (Intel Xeon).", "Together these used 89 vCPU-minutes."]}}